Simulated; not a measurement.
{"formula": "BaLaMnSe4", "space_group": "Cmcm", "property": "orbital make-up of the electronic states", "method": {"name": "r²SCAN+rVV10, with Löwdin's projections of the states", "program": "our DFT code", "known_error": "In our tests on 61 crystals, our DFT code and VASP agreed within 0.05 eV on a centre and 1 point on a share nine times in ten, but another choice of orbitals often changes a share by 10 to 60% of itself, and typically moves a centre by 0.1 eV, or by 0.3 for an early metal's d and 0.7 for a metal's p."}, "notes": ["Our DFT code projects the states on free atoms' orbitals, made orthogonal by Löwdin's method, and our own script averages over energy, so counts and shares are approximate.", "A shell's centre is the mean energy of the middle 80% of its filled states, over all its element's atoms, and its marks are the means around their 10% and 90% points. Its count includes its share of the bonds, so a formally empty shell has one too.", "Energies are from the Fermi level, and states are counted down to −12 eV, or −17 for Ba 5p, La 5d and Se 4p. A shell may have gaps between its marks, so its centre is a mean and needn't be a level. Weight in a distant band can pull a mark far out, and the centre too.", "Densities of states are of both spins, and are converged to about 5%, except beside narrow peaks and in dips. Those at the Fermi level are averaged over about 0.1 eV, so beside a steep edge they take in its tail.", "The rest of the states lies in shells that aren't named, such as most elements' outer s, or in no orbital, as between the atoms. Most metals' empty p shells aren't projected on, so their neighbours' counts and shares take in part of that weight.", "The empty d shell of Ba is projected on for the shares, and not for the counts.", "The d shells of Ba and La are wide enough to take in part of the neighbours' states, so their weight in the filled states and at the Fermi level can be too high.", "The f shell of La is empty in the free atom, so its count is mixed in from other states, and its weight in the filled states and at the Fermi level depends much on the projection.", "These states are calculated without spin–orbit coupling, which would split Ba 5p and Se 4p.", "The remaining notes are on the crystal's structure and ground state.", "Without a U, r²SCAN+rVV10 can turn an insulating sulfide or selenide with moments into a metal, as r²SCAN did GaV₄S₈ in our tests, though most such metals had no gap in HSE06 either.", "r²SCAN+rVV10 can give a metal moments that are too large, or that the real one lacks, and can choose the wrong order."], "structure": {"cell": {"a": 6.85, "b": 15.811, "c": 6.919}, "sites": [["Ba", "4c", 0, 0.1076, 0.25], ["La", "4c", 0, 0.3828, 0.25], ["Mn", "4c", 0, 0.752, 0.25], ["Se", "4c", 0, 0.571, 0.25], ["Se", "4c", 0, 0.9118, 0.25], ["Se", "8d", 0.25, 0.25, 0]], "relaxed_in": "r²SCAN+rVV10", "starting_structure": "a calculated one from the Alexandria database"}, "values": {"filled_shells": {"Ba 5p": {"electrons_per_atom": 6.0, "centre_eV": -12.74, "lower_mark_eV": -13.6, "upper_mark_eV": -11.9}, "La 5d": {"electrons_per_atom": 1.7, "centre_eV": null, "lower_mark_eV": null, "upper_mark_eV": -1.4}, "La 4f": {"electrons_per_atom": 0.2, "centre_eV": -1.65, "lower_mark_eV": -3.5, "upper_mark_eV": -0.8}, "Mn 3d": {"electrons_per_atom": 5.3, "centre_eV": -3.62, "lower_mark_eV": -5.0, "upper_mark_eV": -1.8}, "Se 4p": {"electrons_per_atom": 4.9, "centre_eV": -2.58, "lower_mark_eV": -4.9, "upper_mark_eV": -1.0}}, "states_at_the_fermi_level_per_eV_per_atom": 0.15, "mean_states_per_eV_per_atom_in_ranges_from_the_fermi_level": {"−1.5 to 0 eV": 0.56, "−0.3 to 0 eV": 0.12, "0 to 0.3 eV": 0.18, "0 to 1.5 eV": 0.22}, "shares_at_the_fermi_level_percent": {"Se 4p": 64, "Mn 3d": 23, "Ba 5d": 3, "La 5d": 2, "La 4f": 1, "the rest": 6}, "states_at_the_fermi_level_per_eV_per_atom_of_its_element": {"Ba 5d": 0.034, "La 5d": 0.025, "La 4f": 0.013, "Mn 3d": 0.24, "Se 4p": 0.17}}, "ground_state": {"method": "r²SCAN+rVV10", "program": "our DFT code", "energy_above_hull_meV_per_atom": 112, "magnetic_order": "ferromagnetic"}, "notes_on_the_results": {"notes": ["Part of La 5d lies far down, among the s bands, which pull its lower mark down to −11.4 eV, and can pull its centre too, which comes out at −3.42 eV, so neither is given as a value.", "Within 1.5 eV of the Fermi level the density of states, per eV and atom and averaged over about 0.1 eV, is highest (1.10) at −0.95 eV. It stays above half of that from −2.88 to −0.73 eV, which reaches beyond those 1.5 eV. Within 1.5 eV of the Fermi level it is lowest (0.079) at +0.85 eV."]}, "run_times": {"this_property": ["Our DFT code, r²SCAN+rVV10 single point with density of states, 2 runs (14 atoms, 180 k-points, 1,210-point k-mesh for the density of states, spin-polarised): 2.3 to 2.5 min each on 16 vCPUs (AMD EPYC).", "Of these, the runs added for the analysis of the shells (methods run: r²SCAN+rVV10) used 37 vCPU-minutes.", "Of these, the runs added for the analysis of the Fermi level (methods run: r²SCAN+rVV10) used 39 vCPU-minutes.", "A calculation may also rest on runs that weren't added for it."]}}